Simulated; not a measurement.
{"formula": "Pt2AgZn6", "space_group": "C2/m", "property": "relaxed structure and formation energy", "method": {"name": "r²SCAN", "program": "our DFT code", "known_error": "On alloys and other crystals with few anions or none in our tests, it missed measured formation enthalpies by 0.05 eV per atom and volumes by 1.5% on average. Its competing phases and elements may have used any of our builds. Put on one zero, their energies agreed within 0.13 meV per atom in nine of ten, but about one magnetic run in fifty ended in another state."}, "notes": ["A learned potential took the relaxation's first steps, and DFT finished it. No distortion of lower symmetry was looked for, except any that an order of spins or orbitals brings, so the crystal may be unstable against one.", "The values with spin–orbit coupling rest on a further run, with no atom moved. All the others leave it out. In our tests on six compounds, our DFT code and VASP differed by 0.01 eV per atom on average in the coupling's effect on the formation energy.", "The hull is built from a list of measured and predicted phases of these elements, in the same method. Most of those were relaxed by a learned potential and then loosely by DFT, which in a few left the potential's cell as it was.", "In our tests the cohesive energies of 22 transition metals missed by 0.4 eV per atom on average, and a compound carries its elements' errors in proportion.", "The states at the Fermi level are averaged over about 0.1 eV.", "A label such as Zn1 counts that element's sites, in the structure's order.", "The formation energy is relative to fcc Pt, fcc Ag and hcp Zn.", "Our list of phases has no other structure of this formula, so none was compared."], "structure": {"cell": {"a": 8.545, "b": 3.864, "c": 8.176, "beta": 106.68}, "sites": [["Pt", "4i", 0.3193, 0, 0.7644], ["Ag", "2a", 0, 0, 0], ["Zn", "4i", 0.0062, 0, 0.3333], ["Zn", "4i", 0.3353, 0, 0.4425], ["Zn", "4i", 0.3366, 0, 0.112]], "relaxed_in": "r²SCAN", "before_relaxation": {"source": "a calculated one from the Alexandria database", "space_group": "C2/m", "cell": {"a": 8.665, "b": 3.904, "c": 8.327, "beta": 107.21}, "sites": [["Pt", "4i", 0.3194, 0, 0.7637], ["Ag", "2a", 0, 0, 0], ["Zn", "4i", 0.0052, 0, 0.3321], ["Zn", "4i", 0.3349, 0, 0.4432], ["Zn", "4i", 0.3362, 0, 0.1122]]}}, "values": {"formation_energy_eV_per_atom": -0.336, "energy_above_hull_meV_per_atom": 56, "cohesive_energy_eV_per_atom": 2.9, "band_gap_eV": 0.0, "states_at_fermi_level_per_eV_per_atom": 0.29, "unenhanced_sommerfeld_coefficient_mJ_per_K2_per_mol_of_atoms": 0.68, "density_g_per_cm3": 11.43, "volume_Å3_per_atom": 14.37, "magnetic_order": "none", "formation_energy_with_spin_orbit_eV_per_atom": -0.321, "band_gap_with_spin_orbit_eV": 0.0, "states_at_fermi_level_with_spin_orbit_per_eV_per_atom": 0.29, "dimensions_of_bonding": 3, "is_polar": false, "nearest_neighbours_Å": {"Pt–Zn": 2.66, "Ag–Zn": 2.69}, "neighbours": {"Pt": "10 Zn at 2.66 to 2.82 Å and 2 Ag at 2.85 Å [cuboctahedron]", "Ag": "8 Zn (4 at 2.69, 2 at 2.71 and 2 at 2.76 Å) and 4 Pt at 2.85 Å [cuboctahedron]", "Zn1": "3 Pt (1 at 2.66 and 2 at 2.70 Å), 8 Zn at 2.70 to 2.76 Å and 1 Ag at 2.71 Å [cuboctahedron]", "Zn2": "3 Pt (2 at 2.66 and 1 at 2.67 Å) and 9 Zn at 2.70 to 2.74 Å [cuboctahedron]", "Zn3": "3 Ag (2 at 2.69 and 1 at 2.76 Å), 4 Pt (2 at 2.70, 1 at 2.80 and 1 at 2.82 Å) and 5 Zn (1 at 2.71, 2 at 2.76 and 2 at 2.78 Å) [cuboctahedron]"}, "shortest_distances_of_other_pairs_Å": {"Pt–Pt": 3.86, "Ag–Ag": 3.86}, "lowest_mixture_of_other_formulas": [{"formula": "PtZn3", "space_group": "I4/mmm", "share_of_atoms": 0.889, "formation_energy_eV_per_atom": -0.441, "structure_is_from": "the Materials Project"}, {"formula": "Ag", "share_of_atoms": 0.111}], "energy_above_that_mixture_meV_per_atom": 56}, "notes_on_the_results": {"notes": ["No lower state came from starting with parallel spins."]}, "run_times": {"relaxation_and_ground_state": ["The learned potential PET-MAD, first guess at the structure, which DFT may not use (9 atoms): 14 s on 4 vCPUs (AMD EPYC).", "Our DFT code, r²SCAN single point, 4 runs (9 atoms): from 8 s (72 k-points, spin-polarised) to 18 s (240 k-points, spin-polarised, light settings) on 4 vCPUs (AMD EPYC), summing to 51 s.", "Our DFT code, r²SCAN single point (9 atoms, 675 k-points): 13 s on 16 vCPUs (AMD EPYC).", "Our DFT code, r²SCAN relaxation, 2 runs (9 atoms): 14 s (300 k-points, 7 steps) and 21 s (675 k-points, 5 steps) on 16 vCPUs (AMD EPYC).", "Our DFT code, r²SCAN single point with band energies (9 atoms, 384 k-points, bands at 432 k-points): 15 s on 16 vCPUs (AMD EPYC).", "Our DFT code, r²SCAN single point with density of states (9 atoms, 144 k-points, 1,152-point k-mesh for the density of states): 15 s on 16 vCPUs (AMD EPYC).", "Our DFT code, r²SCAN+SOC single point with density of states (9 atoms, 144 k-points, 1,152-point k-mesh for the density of states): 35 s on 16 vCPUs (AMD EPYC).", "Together these used 34 vCPU-minutes."]}}